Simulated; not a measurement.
{"formula": "HfMnAs2", "space_group": "P-6m2", "property": "orbital make-up of the electronic states", "method": {"name": "r²SCAN, with Löwdin's projections of the states", "program": "our DFT code", "known_error": "In our tests on 61 crystals, our DFT code and VASP agreed within 0.05 eV on a centre and 1 point on a share nine times in ten, but another choice of orbitals often changes a share by 10 to 60% of itself, and typically moves a centre by 0.1 eV, or by 0.3 for an early metal's d and 0.7 for a metal's p."}, "notes": ["Our DFT code projects the states on free atoms' orbitals, made orthogonal by Löwdin's method, and our own script averages over energy, so counts and shares are approximate.", "A shell's centre is the mean energy of the middle 80% of its filled states, over all its element's atoms, and its marks are the means around their 10% and 90% points. Its count includes its share of the bonds, so a formally empty shell has one too.", "Energies are from the Fermi level, and states are counted down to −12 eV, or −17 for Hf 5d, As 4s and As 4p. A shell may have gaps between its marks, so its centre is a mean and needn't be a level. Weight in a distant band can pull a mark far out, and the centre too.", "Densities of states are of both spins, and are converged to about 5%, except beside narrow peaks and in dips. Those at the Fermi level are averaged over about 0.1 eV, so beside a steep edge they take in its tail.", "The rest of the states lies in shells that aren't named, such as most elements' outer s, or in no orbital, as between the atoms. Most metals' empty p shells aren't projected on, so their neighbours' counts and shares take in part of that weight.", "These states are calculated without spin–orbit coupling, which would split Hf 5d.", "The remaining notes are on the crystal's structure and ground state.", "r²SCAN can give a metal moments that are too large, or that the real one lacks, and can choose the wrong order."], "values": {"filled_shells": {"Hf 5d": {"electrons_per_atom": 3.0, "centre_eV": null, "lower_mark_eV": null, "upper_mark_eV": -0.6}, "Mn 3d": {"electrons_per_atom": 5.5, "centre_eV": -3.68, "lower_mark_eV": -5.1, "upper_mark_eV": -1.7}, "As 4s": {"electrons_per_atom": 1.6, "centre_eV": -11.82, "lower_mark_eV": -12.8, "upper_mark_eV": -8.5}, "As 4p": {"electrons_per_atom": 3.9, "centre_eV": -3.89, "lower_mark_eV": -5.9, "upper_mark_eV": -1.7}}, "states_at_the_fermi_level_per_eV_per_atom": 0.48, "mean_states_per_eV_per_atom_in_ranges_from_the_fermi_level": {"−1.5 to 0 eV": 0.31, "−0.3 to 0 eV": 0.41, "0 to 0.3 eV": 0.62, "0 to 1.5 eV": 0.69}, "shares_at_the_fermi_level_percent": {"Hf 5d": 36, "As 4p": 29, "Mn 3d": 24, "As 4s": 2, "the rest": 9}, "states_at_the_fermi_level_per_eV_per_atom_of_its_element": {"Hf 5d": 0.7, "Mn 3d": 0.46, "As 4s": 0.023, "As 4p": 0.28}}, "structure": {"cell": {"a": 3.789, "c": 12.165}, "sites": [["Hf", "2g", 0, 0, 0.3655], ["Mn", "2h", "1/3", "2/3", 0.1235], ["As", "1a", 0, 0, 0], ["As", "1d", "1/3", "2/3", 0.5], ["As", "2i", "2/3", "1/3", 0.2365]], "relaxed_in": "r²SCAN", "starting_structure": "a calculated one from the Open Quantum Materials Database"}, "ground_state": {"method": "r²SCAN", "program": "our DFT code", "energy_above_hull_meV_per_atom": 98, "magnetic_order": "antiferromagnetic"}, "notes_on_the_results": {"notes": ["Part of Hf 5d lies far down, among the s bands, which pull its lower mark down to −9.5 eV, and can pull its centre too, which comes out at −3.55 eV, so neither is given as a value.", "Within 1.5 eV of the Fermi level the density of states, per eV and atom and averaged over about 0.1 eV, is highest (1.02) at the upper end of that range. Within 1.5 eV of the Fermi level it is lowest (0.20) at −1.00 eV.", "The remaining notes are on the crystal's structure and ground state.", "The crystal lies 98 meV per atom above another structure of this formula, one from our own calculations in space group P-3m1."]}, "run_times": {"this_property": ["Our DFT code, r²SCAN single point with density of states (16 atoms, 363 k-points, 1,200-point k-mesh for the density of states, spin-polarised): 98 s on 16 vCPUs (Intel Xeon)."]}}